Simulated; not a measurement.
{"material": "amorphous Si₆₂B₂₆Li₁₂ oxide", "nominal_atomic_percent": {"B": 9.67, "Li": 4.46, "O": 62.83, "Si": 23.05}, "how_its_cells_were_made": "The learned potential PET-MAD-S 1.6 cooled 6 melts of about 100 atoms (starting temperature 4300 to 4500 K) at 120 K/ps, with its pressure corrected to DFT's, to 45% of their starting temperature, and then to 300 K in a few ps. VASP, in r²SCAN+rVV10 without spin, then relaxed each glass's atoms and volume at 0 K. Springs kept the hot anions from pairing. So fast a quench leaves more disorder than a real glass has, and the composition may really crystallise or unmix.", "cell": "Number 2 of 6. One cell's values scatter about the glass's.", "atoms_in_the_cell": {"B": 9, "Li": 5, "O": 62, "Si": 23}, "structure": {"method": "A learned potential's quench, last relaxed in r²SCAN+rVV10 by our DFT code.", "cubic_cell_side_angstrom": 10.803, "positions_angstrom": {"B": [[2.44, 9.9, 9.02], [9.01, 0.51, 10.8], [5.99, 9.12, 7.48], [2.15, 3.85, 8.05], [1.1, 7.84, 6.22], [0.25, 9.57, 8.02], [7.4, 9.88, 5.72], [2.87, 5.86, 2.93], [4.12, 3.77, 9.48]], "Li": [[0.19, 7.05, 4.0], [0.85, 2.58, 0.87], [5.01, 8.62, 4.91], [3.68, 1.58, 7.69], [1.24, 2.26, 5.97]], "O": [[6.51, 1.57, 7.03], [6.64, 2.15, 4.48], [7.29, 6.04, 2.28], [5.83, 2.61, 2.06], [1.64, 6.53, 2.76], [6.05, 7.33, 4.37], [5.33, 8.67, 2.11], [1.0, 6.37, 0.18], [9.76, 4.6, 6.58], [2.22, 2.66, 7.45], [0.76, 8.66, 5.0], [2.41, 10.49, 4.35], [2.91, 4.68, 3.55], [8.22, 2.89, 8.84], [8.51, 8.49, 9.04], [4.29, 1.22, 5.59], [0.73, 3.5, 2.42], [2.97, 8.66, 8.85], [7.93, 4.12, 0.31], [4.01, 6.42, 2.43], [4.32, 0.74, 3.03], [0.9, 4.02, 5.1], [6.07, 9.49, 8.79], [2.36, 1.77, 0.37], [0.46, 8.4, 7.38], [4.37, 2.42, 9.41], [2.71, 8.27, 1.17], [10.41, 3.98, 10.26], [1.32, 4.88, 7.62], [2.92, 4.29, 9.13], [8.13, 5.76, 4.79], [2.56, 7.67, 6.41], [4.8, 8.81, 6.89], [6.28, 10.45, 5.13], [6.84, 6.51, 9.47], [10.66, 10.31, 3.19], [9.06, 1.83, 6.62], [7.06, 8.91, 0.32], [4.82, 0.68, 0.43], [8.64, 10.31, 5.4], [5.93, 4.61, 3.92], [9.7, 5.57, 1.45], [8.2, 6.5, 7.31], [8.05, 0.18, 9.87], [5.12, 4.63, 9.84], [9.62, 10.35, 0.74], [9.98, 10.4, 7.73], [4.45, 6.63, 8.22], [10.8, 8.23, 1.76], [8.12, 3.65, 2.83], [3.3, 0.16, 9.16], [9.5, 6.25, 9.64], [4.73, 7.1, 0.01], [1.09, 10.11, 8.97], [6.69, 0.09, 2.1], [0.27, 0.5, 5.55], [7.17, 9.07, 6.77], [2.34, 2.24, 4.2], [8.31, 8.97, 2.57], [0.51, 6.56, 5.79], [7.34, 4.0, 6.65], [9.37, 1.8, 0.17]], "Si": [[9.81, 9.48, 2.08], [5.93, 1.2, 5.54], [6.75, 6.05, 3.87], [8.33, 5.25, 6.29], [3.58, 1.3, 10.35], [3.33, 1.01, 4.24], [4.24, 7.66, 1.41], [6.61, 3.28, 3.32], [10.41, 5.55, 10.77], [8.95, 3.2, 10.24], [5.4, 1.06, 1.86], [0.82, 10.17, 4.49], [7.43, 9.5, 9.69], [8.26, 4.86, 1.74], [0.48, 5.04, 6.28], [9.65, 0.35, 6.36], [8.27, 6.91, 8.85], [7.79, 2.59, 7.32], [3.61, 7.88, 7.6], [1.63, 3.64, 3.66], [5.26, 6.22, 9.57], [1.34, 7.4, 1.39], [6.84, 9.3, 1.85]]}}, "density": {"method": "The volume that VASP's r²SCAN+rVV10 gave after the learned potential's quench.", "known_error": "It was 4% from the measured density (root mean square) in 45 oxide glasses and dense films.", "g_per_cm3": 2.33}, "thermal_conductivity": {"method": "Calculated by the harmonic theory of Allen and Feldman, in r²SCAN+rVV10 without spin, by our plane-wave PAW DFT code. That relaxed the cell's atoms again at its volume, to 0.003 eV/Å, and found its force constants by perturbation theory, at 500 eV and Γ. They were interpolated to 4×4×4 wavevectors, with the long-ranged forces of the Born charges. A mode's diffusivity sums its couplings to the others by the heat flux, and we gave that sum's delta function a Gaussian's standard deviation of 1.6 meV, which is four spacings of the lower half of the modes. The modes have Bose–Einstein statistics, and the structure is frozen at every temperature. Anharmonicity, the long free paths of sound waves, any electrons' heat and a film's interfaces are left out.", "known_error": "It usually reads low, and it failed its check on films. For about 55 bulk oxide glasses at room temperature, it gave a median 0.8 of the measured value, and 0.65 to 1.1 for eight in ten. About a quarter of those were measured as diffusivities, which we multiplied by our own heat capacities. For 19 oxide and nitride films the median was 0.8 too, but that range was 0.5 to 1.6, and it predicted the changes between one laboratory's films no better than assuming none. In–Zn and In–Ga–Zn oxides read 0.45 to 0.75, and no oxide of Hf or Zr could be checked. Other temperatures are nearly unchecked, and the cold values can be much lower still, as Si₃N₄'s was at 100 K.", "at_300_k_w_per_m_k": 0.938, "along_x_y_and_z_at_300_k_w_per_m_k": [0.978, 0.893, 0.943], "by_temperature_w_per_m_k": {"100 K": 0.453, "150 K": 0.636, "200 K": 0.767, "250 K": 0.864, "300 K": 0.938, "400 K": 1.04, "500 K": 1.11, "600 K": 1.15}}, "dielectric_response": {"method": "Perturbation theory in r²SCAN+rVV10 by our DFT code, on a shifted 2×2×2 mesh, with the ions' part from the harmonic modes at Γ. One soft mode can dominate that part in a cell.", "known_error": "These weren't themselves checked against measurements. In 356 oxide cells both constants were a median 2% above those of a method in VASP, whose static constant erred by about 25% against measured oxides. That one was 1.6 to 1.8 times too high for five of nine films with much La or Zr, and only 0.4 to 0.6 of the four highest measured constants, those of Nb₂O₅, SrTa₂O₆, LaLuO₃ and a bismuth borate.", "electronic_dielectric_constant": 2.3, "static_dielectric_constant": 4.6, "mean_born_charges_e": {"B": 2.24, "Li": 1.07, "O": -1.61, "Si": 3.23}}, "run_times": ["r²SCAN+rVV10 relaxation, perturbation theory with a field and Allen–Feldman sums in our DFT code (99 atoms): 375 s on 16 vCPUs (AMD EPYC)."]}